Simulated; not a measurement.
{"formula": "MgCd2I6", "space_group": "C2/m", "property": "Bader charges", "method": {"name": "r²SCAN+rVV10, with Bader's analysis of the density", "program": "our DFT code", "known_error": "In our tests on over 100 crystals, our DFT code's and VASP's mean charges of an element differed by 0.01 e in the median, and by about 0.3 e at most, in perchlorates, where our DFT code's match a calculation with all the electrons."}, "notes": ["Sites are numbered by element in the order of the structure's list, and are given only where an element's atoms differ by 0.05 e or more.", "A Bader charge is not an oxidation state: in a salt it's usually smaller, and in an alloy it also counts how the atoms share the space.", "Our own script averages the atoms' charges, and gives any maximum of the density on a bond between two like atoms of a non-metal or metalloid to those atoms.", "The values leave out spin–orbit coupling.", "The remaining notes are on the crystal's structure and ground state.", "The gap of a halide in r²SCAN+rVV10 is typically 25 to 35% too narrow, by our tests.", "With spin–orbit coupling a gap in r²SCAN+rVV10 is usually too narrow, so it needn't be nearer the real one than the gap without."], "structure": {"cell": {"a": 18.419, "b": 4.216, "c": 8.462, "beta": 103.44}, "sites": [["Mg", "2a", 0, 0, 0], ["Cd", "4i", 0.3336, 0, 0.6674], ["I", "4i", 0.1637, 0, 0.0809], ["I", "4i", 0.1666, 0, 0.5828], ["I", "4i", 0.5008, 0, 0.7585]], "relaxed_in": "r²SCAN+rVV10", "starting_structure": "a calculated one from the Alexandria database"}, "values": {"mean_charges_e": {"Mg": 1.68, "Cd": 0.9, "I": -0.58}, "charges_of_unlike_sites_e": {"I1": -0.58, "I2": -0.45, "I3": -0.71}, "mean_basin_volumes_Å3": {"Mg": 6.6, "Cd": 18.5, "I": 45.8}}, "ground_state": {"method": "r²SCAN+rVV10", "program": "our DFT code", "energy_above_hull_meV_per_atom": 3, "magnetic_order": "none"}, "run_times": {"this_property": ["Our DFT code, r²SCAN+rVV10 single point with Bader charges (9 atoms, 135 k-points): 13 s on 16 vCPUs (Intel Xeon)."]}}